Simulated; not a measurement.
{"formula": "Ag4In2Al", "space_group": "Cm", "property": "Bader charges", "method": {"name": "r²SCAN, with Bader's analysis of the density", "program": "our DFT code", "known_error": "In our tests on over 100 crystals, our DFT code's and VASP's mean charges of an element differed by 0.01 e in the median, and by about 0.3 e at most, in perchlorates, where our DFT code's match a calculation with all the electrons."}, "notes": ["Sites are numbered by element in the order of the structure's list, and are given only where an element's atoms differ by 0.05 e or more.", "A Bader charge is not an oxidation state: in a salt it's usually smaller, and in an alloy it also counts how the atoms share the space.", "Our own script averages the atoms' charges, and gives any maximum of the density on a bond between two like atoms of a non-metal or metalloid to those atoms.", "Electrons between the atoms, as in an electride, count as an atom's unless the density has a maximum there."], "structure": {"cell": {"a": 5.3, "b": 3.099, "c": 16.08, "beta": 90.34}, "sites": [["Ag", "2a", 0, 0, 0], ["Ag", "2a", 0.0055, 0, 0.2573], ["Ag", "2a", 0.3444, 0, 0.3991], ["Ag", "2a", 0.3526, 0, 0.6976], ["In", "2a", 0.6776, 0, 0.8473], ["In", "2a", 0.6821, 0, 0.5481], ["Al", "2a", 0.6686, 0, 0.1294]], "relaxed_in": "r²SCAN", "starting_structure": "a calculated one from the Alexandria database"}, "values": {"mean_charges_e": {"Ag": -0.33, "In": 0.17, "Al": 0.97}, "charges_of_unlike_sites_e": {"Ag1": -0.55, "Ag2": -0.47, "Ag3": -0.11, "Ag4": -0.19}, "mean_basin_volumes_Å3": {"Ag": 19.8, "In": 20.2, "Al": 12.3}}, "ground_state": {"method": "r²SCAN", "program": "our DFT code", "energy_above_hull_meV_per_atom": 84, "magnetic_order": "none"}, "notes_on_the_results": {"notes": ["The remaining notes are on the crystal's structure and ground state.", "The crystal's relaxation began in space group P1 with 7 atoms in the primitive cell, and ended within 0.03 Å of the higher symmetry of space group Cm."]}, "run_times": {"this_property": ["Our DFT code, r²SCAN single point with Bader charges (7 atoms, 768 k-points): 26 s on 16 vCPUs (AMD EPYC)."]}}